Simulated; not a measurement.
{"formula": "C18H16CdN14O2", "space_group": "P-1", "property": "band gap", "method": {"name": "HSE06, without phonons or spin–orbit coupling, but for the values that name the coupling", "program": "dft", "known_error": "In our tests on 150 semiconductors to which it gave 1 to 4 eV, HSE06 missed the measured gap by 0.3 eV on average, and was up to about 1 eV too narrow in ionic ones."}, "notes": ["Coordinates of k are in the reciprocal axes of the conventional cell."], "values": {"band_gap_eV": 3.98, "gap_type": "direct", "valence_top_at": "zone-boundary point k = (0, 0.5, 0)", "conduction_bottom_at": "zone-boundary point k = (0, 0.5, 0)", "least_direct_gap_eV": 3.98, "band_gap_with_spin_orbit_eV": 3.98}, "structure": {"cell": {"a": 7.392, "b": 7.698, "c": 9.393, "alpha": 98.61, "beta": 96.7, "gamma": 110.81}, "sites": [["Cd", "1a", 0, 0, 0], ["C", "2i", 0.0847, 0.0938, 0.3522], ["C", "2i", 0.1171, 0.3548, 0.2907], ["C", "2i", 0.2584, 0.7248, 0.5078], ["C", "2i", 0.2788, 0.5603, 0.5379], ["C", "2i", 0.356, 0.8949, 0.6079], ["C", "2i", 0.3914, 0.5633, 0.6685], ["C", "2i", 0.4103, 0.9176, 0.1623], ["C", "2i", 0.4749, 0.9018, 0.7376], ["C", "2i", 0.4883, 0.7339, 0.7674], ["O", "2i", 0.1941, 0.2529, 0.9046], ["N", "2i", 0.0521, 0.1705, 0.2356], ["N", "2i", 0.166, 0.2191, 0.4756], ["N", "2i", 0.1809, 0.7011, 0.0012], ["N", "2i", 0.1863, 0.3864, 0.4349], ["N", "2i", 0.2453, 0.884, 0.0669], ["N", "2i", 0.3016, 0.6277, 0.0534], ["N", "2i", 0.4481, 0.7594, 0.1555], ["H", "2i", 0.0421, 0.943, 0.3447], ["H", "2i", 0.1174, 0.4623, 0.2291], ["H", "2i", 0.1668, 0.7202, 0.4072], ["H", "2i", 0.2324, 0.3843, 0.9598], ["H", "2i", 0.3137, 0.247, 0.8715], ["H", "2i", 0.3425, 0.0241, 0.5849], ["H", "2i", 0.4037, 0.4336, 0.6909], ["H", "2i", 0.4241, 0.2632, 0.1308]], "relaxed_in": "r²SCAN+rVV10", "starting_structure": "a measured one from the Crystallography Open Database"}, "ground_state": {"method": "r²SCAN+rVV10", "program": "dft", "energy_above_hull_meV_per_atom": 229, "band_gap_eV": 3.25, "magnetic_order": "none"}, "notes_on_the_results": {"notes": ["Spin–orbit coupling doesn't change the gap in r²SCAN on this structure, and so is taken not to change HSE06's."]}, "run_times": {"this_property": ["HSE06 single point with band energies (51 atoms, 18 k-points, bands at 6 k-points): 39 s on 16 vCPUs (AMD EPYC).", "r²SCAN single point, 2 runs (51 atoms): 8 s (18 k-points) and 32 s (100 k-points) on 16 vCPUs (AMD EPYC).", "r²SCAN single point with band energies, 3 runs (51 atoms, 18 k-points): from 10 s (bands at 15 k-points) to 18 s (bands at 106 k-points) on 16 vCPUs (AMD EPYC), summing to 41 s.", "r²SCAN+SOC single point with band energies (51 atoms, 18 k-points, with a search for the band edges over many further k-points): 45 s on 16 vCPUs (AMD EPYC).", "Together these used 44 vCPU-minutes.", "Of these, the runs added for a study of the band edges with spin–orbit coupling (methods run: r²SCAN, r²SCAN+SOC) used 34 vCPU-minutes.", "A calculation may also rest on runs that weren't added for it."]}}